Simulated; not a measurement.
{"formula": "Gd3NCl6", "space_group": "P-1", "property": "electronic permittivity and Born charges", "method": {"name": "HSE06 perturbation theory, with the ions held, on the structure from r²SCAN, in its magnetic order", "program": "dft", "known_error": "In our tests of HSE06 on 15 magnetic insulators, beside four in which it gave no value or didn't finish, the electronic permittivity was typically 6% from the measured one, and no crystal's mean error was much over 10%, except in two compounds of Eu, whose values were 20 and 51% too high."}, "notes": ["The indices and the reflectance, at normal incidence, hold well below the gap and above the vibrations, and the polarisability is by Clausius and Mossotti's relation. A single permittivity is a mean over directions, and the single index and the reflectance follow from the mean electronic permittivity. The principal indices are listed lowest first, and the birefringence is their spread.", "Tensors have x along a and y in the plane of a and b, and a Born tensor is that of the atom at its site's listed position, with a row for each direction of the field. An element's sites are numbered in the structure's order.", "The structure's stability wasn't tested in HSE06.", "The remaining notes are on the crystal's structure and ground state.", "The gap of a halide in r²SCAN is typically 25 to 35% too narrow, by our tests.", "r²SCAN can choose the wrong magnetic order, or give one to a crystal that really has none."], "caution": "Some of these results are doubtful; see the notes after them.", "values": {"electronic_permittivity": 3.59, "refractive_index": 1.9, "principal_refractive_indices": [1.866, 1.899, 1.92], "birefringence": 0.053, "reflectance_below_the_gap": 0.096, "electronic_polarisability_Å3_per_formula_unit": 26.9, "electronic_permittivity_tensor": [[3.64, 0.05, 0.06], [0.05, 3.62, -0.02], [0.06, -0.02, 3.51]], "born_charges_e": [{"site": "Gd1", "mean": 3.59, "tensor": [[3.89, -0.39, -0.06], [-0.42, 3.26, -0.16], [-0.06, -0.17, 3.61]]}, {"site": "Gd2", "mean": 3.76, "tensor": [[4.24, 0.49, 0.3], [0.47, 3.2, 0.19], [0.26, 0.21, 3.85]]}, {"site": "Gd3", "mean": 3.76, "tensor": [[3.46, 0.16, 0], [0.18, 4.75, -0.03], [0.08, -0.05, 3.06]]}, {"site": "N", "mean": -3.24, "tensor": [[-3.06, -0.18, -0.41], [-0.24, -3.57, 0.09], [-0.41, 0.06, -3.09]]}, {"site": "Cl1", "mean": -1.31, "tensor": [[-1.93, -0.36, 0.11], [-0.22, -0.54, -0.07], [0.1, -0.04, -1.46]]}, {"site": "Cl2", "mean": -1.41, "tensor": [[-1.58, 0.69, 0.68], [0.79, -1.6, -0.22], [0.52, -0.06, -1.05]]}, {"site": "Cl3", "mean": -1.28, "tensor": [[-1.91, 0.55, 0.34], [0.45, -1.2, 0.03], [0.35, 0.1, -0.73]]}, {"site": "Cl4", "mean": -1.36, "tensor": [[-1.41, -0.1, 0.24], [0.07, -1.88, 0.02], [0.19, 0, -0.78]]}, {"site": "Cl5", "mean": -1.17, "tensor": [[-0.94, -0.38, -0.21], [-0.38, -1.24, 0.2], [-0.28, 0.12, -1.32]]}, {"site": "Cl6", "mean": -1.34, "tensor": [[-1.12, 0.2, -0.19], [0.19, -0.69, -0.3], [-0.18, -0.36, -2.2]]}, {"site": "Cl7", "mean": -1.37, "tensor": [[-1.41, -0.51, -0.42], [-0.6, -1.56, 0.09], [-0.25, 0.15, -1.13]]}]}, "structure": {"cell": {"a": 7.13, "b": 8.183, "c": 9.791, "alpha": 75.6, "beta": 70.98, "gamma": 65.33}, "sites": [["Gd", "2i", 0.2597, 0.0829, 0.1254], ["Gd", "2i", 0.2822, 0.0676, 0.7232], ["Gd", "2i", 0.4108, 0.4114, 0.8152], ["N", "2i", 0.408, 0.1308, 0.8789], ["Cl", "1a", 0, 0, 0], ["Cl", "1c", 0, 0.5, 0], ["Cl", "2i", 0.1653, 0.7618, 0.2886], ["Cl", "2i", 0.1764, 0.7795, 0.7042], ["Cl", "2i", 0.2859, 0.3938, 0.5916], ["Cl", "2i", 0.3017, 0.0818, 0.4096], ["Cl", "2i", 0.4685, 0.3217, 0.1044]], "relaxed_in": "r²SCAN", "starting_structure": "a calculated one from the Materials Project"}, "ground_state": {"method": "r²SCAN", "program": "dft", "energy_above_hull_meV_per_atom": 0, "magnetic_order": "antiferromagnetic", "kind_of_order_is_decided_in_this_method": false}, "notes_on_the_results": {"notes": ["Those differ slightly, which adds to the error of any difference between the runs, and can by itself fail a check.", "The field's k-mesh was a little too coarse. So HSE06's response is corrected by half of the change that PBEsol shows from that mesh to a converged one, since HSE06's electronic permittivity changed by about that share in our tests. Uncorrected, the mean electronic permittivity is 3.55.", "The remaining notes are on the crystal's structure and ground state.", "The magnetic order is undecided, since the lowest states are too close to rank with confidence."]}, "run_times": {"this_property": ["HSE06 single point (20 atoms, 8 k-points, spin-polarised): 47 s on 16 vCPUs (AMD EPYC).", "HSE06 DFPT permittivity and Born charges with their ground state (20 atoms, 8 k-points, spin-polarised): 27 min on 32 vCPUs (AMD EPYC).", "PBEsol single point (20 atoms, 24 k-points, spin-polarised): 38 s on 4 vCPUs (AMD EPYC).", "PBEsol single point (20 atoms, 90 k-points, spin-polarised): 47 s on 16 vCPUs (AMD EPYC).", "PBEsol single point with band energies, 2 runs (20 atoms, 90 k-points, spin-polarised): 46 s (bands at 14 k-points) and 82 s (bands at 93 k-points) on 16 vCPUs (AMD EPYC).", "PBEsol DFPT permittivity and Born charges with their ground state (20 atoms, 8 k-points, spin-polarised): 1.8 min on 16 vCPUs (AMD EPYC).", "PBEsol DFPT permittivity and Born charges with their ground state (20 atoms, 32 k-points, further k-points of its own for the field's response, spin-polarised): 1.9 min on 16 vCPUs (AMD EPYC).", "Together these used 16 vCPU-hours."]}}